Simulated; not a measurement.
{"material": "amorphous Ge₂₈Se₅₃S₁₉", "family": "infrared chalcogenide glasses", "design": {"base": "Se", "second": "Ge", "second_percent": 28, "third": "S", "third_percent": 19, "fourth": null, "fourth_percent": 0}, "nominal_atomic_percent": {"Ge": 28.0, "S": 19.0, "Se": 53.0}, "method": "One cell of this glass, which learned potentials quenched from the melt and DFT then relaxed. One cell's values scatter about the glass's. The melts were cooled under a load, which was chosen to bring six trial glasses near their measured densities. So fast a quench leaves more disorder than a real glass has, and the composition may really crystallise or unmix. VASP then calculated the cells in r²SCAN+rVV10 at one k-point, without spin. A cell counts as relaxed if no force is over 0.15 eV/Å. A learned potential proposes how the ions follow a strain or a field, and directions in which it slides are pinned. That can leave one cell's modulus a fifth too high. The moduli are Voigt's averages, an upper bound. Neighbours are counted within 0.4 Å of the sum of their covalent radii but not across four-membered rings, and their means are over the atoms. The mean bond length averages each kind of bond's median. The formation energy is from the elements' crystals and molecules, whose runs had their own cutoff and k-meshes, with no correction. The electrons' responses are plain r²SCAN's. The spectrum is of independent electrons on a finer mesh, with the empty bands raised by HSE06's shift. Tauc's line is fitted where α is 100,000 to 400,000 per cm. The index is at 1550 nm, from that spectrum alone. The index leaves out the defects' absorption, below the Tauc gap or under 0.25 eV in r²SCAN. A nearly gapless cell's index can be a fifth from the others'.", "check_against_measurements": {"summary": "Against measurements on chalcogenide films and glasses, this method's mean error, and its root-mean-square error in a change, were: density 3% low and 4% (32 cases, and 1 with no value); Young's modulus 14% low and 20% (32 cases); index 7% high and 11% (18 cases); dielectric constant κ 4% high and 24% (8 cases, and 2 with no value); Tauc gap 22% low and 29% (27 cases). Over amorphous materials of all sorts, they were 1% high and 2% for 50 bond lengths, and 1% high and 13% for 53 coordination numbers. Between like materials the Tauc gap did no better than predicting no change. There were too few cases to judge dielectric constant κ. No formation energy or thermal conductivity was compared.", "properties": {"density": {"bar": "met", "least_change_taken_as_resolved": "10%"}, "Young's modulus": {"bar": "missed, with an error in a change of 20%, against a bar of 13% and 44% for predicting no change", "least_change_taken_as_resolved": "22%"}, "refractive index": {"bar": "missed, with an error in a change of 11%, against a bar of 3.5% and 22% for predicting no change", "least_change_taken_as_resolved": "13%"}, "mean bond length": {"bar": "missed, with an error in a change of 2.7% among films, against a bar of 2% and 22% for predicting no change", "least_change_taken_as_resolved": "4%"}, "mean coordination number": {"bar": "missed, with an error in a change of 13% (15% among films), against a bar of 10% and 69% for predicting no change", "least_change_taken_as_resolved": "17%"}}, "failed": {"Tauc gap, between like materials": "an error in a change of 29%, against a bar of 9% and 24% for predicting no change"}}, "atoms_in_the_cell": {"Ge": 28, "S": 19, "Se": 53}, "density_g_per_cm3": 3.709, "youngs_modulus_gpa": 16.561, "mean_coordination": 2.56, "mean_bond_length_angstrom": 2.335, "formation_energy_ev_per_atom": -0.203, "static_dielectric_constant": 7.023, "refractive_index": 2.296, "tauc_gap_ev": 2.1, "bulk_modulus_gpa": 11.359, "shear_modulus_gpa": 6.587, "electronic_dielectric_constant": 5.283, "hse06_gap_between_levels_at_gamma_ev": 2.246, "failures": [], "structure_from_the_learned_potential": {"cubic_cell_side_angstrom": 14.537, "positions_angstrom": {"Ge": [[5.566, 7.127, 7.406], [7.531, 6.067, 10.198], [10.726, 7.226, 13.309], [9.857, 4.789, 0.44], [5.366, 5.665, 4.096], [0.494, 11.965, 10.318], [14.386, 7.24, 7.683], [6.748, 9.625, 9.729], [1.524, 8.747, 10.188], [1.603, 13.631, 8.26], [12.032, 1.314, 5.848], [7.542, 14.48, 1.309], [13.045, 0.014, 2.382], [4.582, 3.979, 9.093], [1.602, 4.62, 14.297], [10.576, 1.061, 14.526], [0.846, 1.088, 0.009], [3.921, 13.036, 5.878], [12.725, 9.115, 1.159], [1.502, 5.291, 10.719], [8.611, 12.449, 9.457], [2.275, 6.034, 2.282], [5.346, 13.11, 3.452], [2.674, 12.706, 0.966], [10.045, 1.022, 8.691], [7.624, 3.397, 2.85], [1.889, 9.423, 1.622], [6.518, 0.952, 9.218]], "S": [[0.132, 11.957, 8.107], [7.116, 12.519, 2.295], [0.252, 4.967, 12.565], [1.467, 13.596, 13.843], [1.478, 11.473, 2.41], [11.264, 9.281, 13.97], [9.294, 13.785, 0.137], [8.027, 1.213, 3.088], [4.624, 11.342, 4.588], [5.402, 0.028, 5.158], [8.581, 10.349, 8.647], [5.356, 2.29, 7.831], [3.979, 5.558, 7.639], [1.627, 8.536, 7.958], [1.932, 7.989, 3.329], [8.399, 2.001, 9.849], [0.422, 4.943, 1.638], [5.049, 9.073, 8.39], [0.518, 0.989, 2.219]], "Se": [[1.41, 0.671, 6.508], [2.465, 10.753, 10.902], [0.297, 6.079, 5.628], [5.211, 0.518, 11.135], [3.843, 12.841, 8.207], [2.507, 3.251, 10.031], [12.492, 3.438, 4.891], [3.274, 4.578, 3.835], [14.415, 3.896, 6.267], [10.793, 7.203, 10.931], [9.696, 5.165, 10.69], [8.574, 6.575, 14.09], [5.374, 7.78, 5.157], [6.276, 6.305, 2.015], [4.175, 9.466, 0.958], [7.106, 8.04, 11.444], [12.67, 9.641, 5.68], [13.711, 1.943, 13.042], [7.883, 12.279, 11.691], [11.133, 8.541, 4.275], [6.771, 3.977, 4.993], [14.017, 5.772, 9.526], [2.968, 7.091, 11.1], [4.08, 11.37, 14.147], [7.167, 13.602, 7.933], [12.011, 5.481, 14.277], [13.271, 1.237, 7.914], [11.766, 2.553, 9.17], [3.285, 6.219, 0.122], [12.132, 11.008, 2.501], [9.721, 1.028, 6.332], [1.146, 14.243, 10.509], [11.575, 1.829, 1.956], [5.88, 4.54, 10.976], [6.133, 4.115, 1.138], [9.288, 2.861, 13.681], [1.709, 13.38, 5.078], [12.399, 8.566, 7.731], [10.77, 13.392, 9.415], [5.744, 0.925, 0.06], [5.826, 11.427, 10.971], [12.134, 0.24, 12.908], [13.757, 8.748, 10.95], [12.325, 7.309, 2.693], [2.684, 2.52, 14.178], [0.259, 8.892, 14.517], [13.329, 11.014, 11.62], [12.716, 13.878, 4.633], [12.733, 12.687, 0.918], [9.675, 4.612, 2.776], [3.757, 14.383, 2.225], [7.739, 6.37, 7.866], [6.846, 1.518, 12.617]]}}, "structure_relaxed_by_dft": {"cubic_cell_side_angstrom": 14.513, "positions_angstrom": {"Ge": [[5.513, 7.113, 7.409], [7.521, 6.056, 10.206], [10.727, 7.217, 13.264], [9.88, 4.73, 0.408], [5.368, 5.661, 4.084], [0.396, 11.908, 10.277], [14.309, 7.201, 7.687], [6.724, 9.612, 9.71], [1.505, 8.716, 10.193], [1.507, 13.672, 8.288], [12.111, 1.37, 5.904], [7.496, 14.416, 1.295], [13.023, 0.008, 2.433], [4.579, 3.957, 9.068], [1.602, 4.611, 14.26], [10.564, 0.998, 0.022], [0.871, 1.087, 0.03], [3.91, 13.134, 5.963], [12.735, 9.089, 1.149], [1.521, 5.248, 10.678], [8.555, 12.456, 9.445], [2.297, 6.02, 2.276], [5.364, 13.099, 3.531], [2.72, 12.71, 0.997], [10.02, 1.038, 8.703], [7.615, 3.386, 2.805], [1.929, 9.42, 1.573], [6.478, 0.944, 9.189]], "S": [[0.122, 11.924, 8.046], [7.122, 12.473, 2.374], [0.253, 4.938, 12.516], [1.567, 13.601, 13.81], [1.52, 11.456, 2.416], [11.282, 9.28, 13.916], [9.235, 13.716, 0.1], [7.984, 1.187, 3.068], [4.615, 11.379, 4.738], [5.431, 0.102, 5.196], [8.567, 10.339, 8.651], [5.336, 2.28, 7.784], [3.928, 5.529, 7.615], [1.595, 8.489, 7.959], [2.019, 7.999, 3.298], [8.347, 2.008, 9.837], [0.436, 4.924, 1.633], [5.001, 9.068, 8.386], [0.536, 0.98, 2.24]], "Se": [[1.332, 0.758, 6.54], [2.397, 10.744, 10.909], [0.093, 6.282, 5.484], [5.137, 0.551, 11.1], [3.797, 12.979, 8.298], [2.556, 3.2, 10.075], [12.559, 3.412, 4.747], [3.279, 4.57, 3.854], [0.165, 3.985, 5.693], [10.776, 7.199, 10.869], [9.692, 5.156, 10.65], [8.587, 6.517, 14.045], [5.391, 7.767, 5.16], [6.261, 6.321, 1.995], [4.21, 9.47, 0.904], [7.097, 8.035, 11.429], [12.641, 9.503, 5.632], [13.691, 1.924, 13.06], [7.776, 12.322, 11.667], [11.119, 8.392, 4.215], [6.784, 3.973, 4.964], [14.008, 5.647, 9.455], [2.979, 7.057, 11.066], [4.163, 11.424, 14.139], [7.142, 13.582, 7.88], [12.014, 5.436, 14.171], [13.278, 1.288, 8.009], [11.724, 2.561, 9.255], [3.301, 6.204, 0.111], [12.208, 10.941, 2.568], [9.776, 1.081, 6.332], [0.948, 14.208, 10.545], [11.547, 1.815, 1.986], [5.856, 4.535, 10.964], [6.121, 4.13, 1.108], [9.267, 2.787, 13.666], [1.709, 13.44, 5.115], [12.336, 8.552, 7.749], [10.724, 13.37, 9.427], [5.675, 0.857, 0.072], [5.747, 11.403, 10.933], [12.176, 0.149, 12.975], [13.709, 8.658, 10.918], [12.336, 7.226, 2.601], [2.712, 2.524, 14.189], [0.285, 8.886, 14.459], [13.225, 10.921, 11.574], [12.743, 13.866, 4.697], [12.724, 12.659, 0.958], [9.668, 4.607, 2.752], [3.761, 14.377, 2.314], [7.682, 6.345, 7.873], [6.763, 1.522, 12.595]]}}, "run_times": ["melt and quench on a learned NEP in LAMMPS, and an anneal on PET-MAD-S 1.6, 6 runs (100 atoms): 945 to 1,337 s each on 4 vCPUs (AMD EPYC).", "r²SCAN+rVV10 relaxation in VASP, 6 runs (100 atoms): 369 to 2,023 s each on 16 vCPUs (AMD EPYC, Intel Xeon).", "r²SCAN response to a field in VASP, 4 runs (100 atoms): 1,063 to 2,939 s each on 16 vCPUs (AMD EPYC, Intel Xeon).", "r²SCAN+rVV10 force constants in VASP, 4 runs (100 atoms): 485 to 944 s each on 16 vCPUs (AMD EPYC, Intel Xeon).", "r²SCAN+rVV10 elastic constants in VASP, 6 runs (100 atoms): 754 to 1,722 s each on 16 vCPUs (AMD EPYC, Intel Xeon).", "HSE06 levels in VASP, 4 runs (100 atoms): 149 to 289 s each on 16 vCPUs (AMD EPYC, Intel Xeon).", "r²SCAN optical spectrum in VASP, 4 runs (100 atoms): 413 to 881 s each on 16 vCPUs (AMD EPYC, Intel Xeon)."]}